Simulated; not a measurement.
{"material": "amorphous SiO₂/largely crystalline HfO₂ with an oxide layer of In, at 10.9×10¹⁴ cations/cm²", "family": "thinner and thicker dipole layers between amorphous silica and largely crystalline hafnia", "design": {"dopant": "In", "codopant": null, "share": 50, "cations": 12}, "added_cations_1e14_per_cm2": {"In": 10.88}, "method": "Learned potentials made this structure. NEP89 quenched the two films, and PET-MAD relaxed them, and then, with every mass set to 25 u, melted the middle of the stack at 5000 K, held it at 3200 K for 4.5 ps, cooled it to 1400 K in 9 ps and then to 100 K, and relaxed it. r²SCAN at 500 eV (PAW, Γ point, dipole correction) then relaxed it for up to 12 steps, towards 0.12 eV/Å. Atoms tagged 0 stayed where the potentials put them, and those tagged 2 moved as one body. The undoped stacks' and crystalline oxides' values were calculated beforehand in the DFT code, with the same PAW files. A threshold shift is the vacuum step of a blank, which is the same stack with a layer of HfO₂, less this stack's. The blank's layer has as many cations as this one. What HSE06 adds to the blank is taken from a blank with eight. No cell was tested for whether bonds still join the silica to the hafnia.", "check_against_measurements": "At this dose the method failed its check. With La, Al and Y, mean shifts from the blank were 0.37 V off, where predicting no shift gives 0.29, though the three came out in the measured order. From the stack with no layer, which wasn't the check's zero, they were 0.20 V off. The measured values were interpolated or scaled from other doses, and the other elements and quantities are unchecked at this one. No measured shift was compared for In.", "limits": "There is no silicon channel, gate metal or fixed charge, and the layer was put at the interface by hand. The potentials have no explicit long-range electrostatics. PET-MAD's energies favour large dipoles more than r²SCAN's do, so it probably exaggerates differences between layers. The slab's free faces can set its gap. The melt's height is fixed by an assumed volume for each oxide, which the added thickness mostly repeats.", "note": "This is one small glass. Its step scatters from glass to glass by 0.6 to 1.2 V, depending on the layer, so only the mean of many is a prediction. A state's shares are as the DFT code divides it among the atoms, and another division would give other shares.", "zero_of_the_shifts": "The blank only adds HfO₂ to HfO₂, which should shift nothing, yet its vacuum step lies 0.41 ± 0.05 V from that of the stack with no layer, for an unknown cause. So the zero of these shifts is unsure by about that much, and those from the blank were mostly more negative than the measured ones. This layer's mean shift is negative from the blank and positive from the stack with no layer, so the calculation doesn't show which way it moves a threshold.", "threshold_shift_of_all_cells_V": {"mean": -0.212, "standard_error": 0.07, "cells": 126, "mean_from_the_stack_with_no_layer": 0.197}, "r2SCAN": {"vacuum_step_hafnia_less_silica_eV": -1.635, "slab_gap_eV": 2.468, "highest_filled_state_shares": {"Si": 0.02, "O": 0.96, "Hf": 0.0, "In": 0.02}, "lowest_empty_state_shares": {"Si": 0.03, "O": 0.56, "Hf": 0.03, "In": 0.38}, "threshold_shift_V": -0.615, "largest_force_left_eV_per_angstrom": 0.108, "dopants": {"In": {"effective_coordination_number": 4.87, "oxygen_bond_angstrom": 2.137, "share_of_its_oxygens_on_Si": 0.34, "share_of_its_oxygens_on_Hf": 0.63}}, "Si_O_Si_bridges": 42, "oxygens_on_one_Si": 12, "O_O_bonds": 0}, "structure_from_the_learned_potentials": {"cell_angstrom": [10.5, 10.5, 30.0], "elements": "Si O O O O Si Si O O O Si O Si O O Si Si O Si Si O O O O O O O Si O O Si O O O O O O O Si O Si Si O O Si O Si O O O O Si O O O O Si O O O Si O O Si O O Si O O Si Si Si O Hf Hf O O O O O O O O Hf O Hf O O O O O Hf O Hf O Hf O O O O O Hf Hf O O Hf Hf O O O O O Hf Hf O O O O Hf Hf O O O O Hf Hf O O O O Hf Hf O O Hf Hf O Hf Hf O O O Hf O O In In O O In In O O O O O In In O O O In O O In O In O O O O In In In", "tags": "000001011011011100101010101100101100001101100101011011011110000110100100221222121111112221212121122121112212111222111122122112111222222112212211111111111111111111111111111111", "positions_angstrom": [[2.89, 8.423, 5.778], [7.888, 6.806, 6.126], [8.286, 2.009, 7.105], [9.665, 8.575, 5.63], [4.387, 8.602, 5.203], [9.316, 3.436, 11.712], [6.776, 9.222, 8.66], [4.142, 3.519, 9.816], [6.558, 3.966, 14.964], [8.072, 8.752, 7.796], [1.376, 0.097, 12.421], [10.341, 6.65, 10.42], [1.938, 3.24, 6.845], [7.167, 10.409, 9.701], [9.467, 4.225, 10.303], [9.092, 5.719, 9.909], [1.843, 8.073, 8.319], [3.144, 2.26, 6.366], [6.456, 8.167, 13.816], [1.388, 6.0, 6.32], [6.118, 2.052, 10.546], [4.971, 0.527, 5.613], [2.845, 9.882, 12.728], [1.742, 9.541, 5.421], [7.813, 3.592, 12.238], [8.966, 5.626, 8.315], [7.734, 6.204, 10.621], [5.555, 5.254, 14.897], [0.643, 9.047, 7.778], [0.4, 2.81, 6.541], [0.396, 1.547, 10.174], [2.182, 4.626, 6.082], [5.142, 10.318, 11.482], [4.95, 5.287, 16.436], [7.006, 9.18, 5.368], [5.868, 2.868, 6.057], [1.496, 6.551, 7.852], [10.315, 5.756, 6.022], [4.43, 10.267, 12.939], [6.262, 8.063, 9.674], [8.16, 8.385, 6.202], [6.541, 0.571, 11.061], [7.437, 0.599, 12.435], [10.125, 0.452, 6.15], [8.85, 5.644, 6.691], [1.598, 2.618, 10.59], [0.329, 9.528, 6.24], [2.07, 7.902, 9.9], [4.987, 1.571, 8.117], [9.661, 1.907, 11.162], [1.752, 6.994, 12.305], [9.874, 1.693, 7.122], [1.089, 0.209, 10.813], [4.798, 1.104, 13.789], [2.157, 7.042, 5.343], [7.12, 8.064, 12.334], [6.524, 7.201, 11.023], [2.212, 5.234, 10.47], [0.22, 9.501, 12.915], [5.635, 9.435, 7.533], [4.702, 1.822, 6.524], [6.578, 3.609, 8.419], [3.113, 8.473, 7.395], [1.423, 6.637, 10.737], [10.393, 4.016, 12.76], [1.97, 3.516, 8.43], [2.527, 3.744, 9.894], [10.328, 1.296, 8.607], [8.047, 4.34, 6.227], [5.448, 2.712, 9.238], [7.188, 3.207, 6.949], [5.518, 9.542, 5.92], [3.436, 1.864, 22.97], [10.435, 0.393, 24.363], [1.537, 7.153, 19.086], [6.931, 1.863, 22.974], [5.181, 4.35, 24.739], [5.186, 6.792, 24.79], [4.769, 10.392, 16.238], [5.187, 9.6, 24.736], [8.68, 0.457, 20.452], [5.187, 8.223, 17.312], [1.658, 8.3, 17.331], [3.461, 9.673, 20.683], [9.078, 1.718, 14.512], [10.391, 4.492, 20.688], [10.432, 4.391, 22.782], [10.43, 7.114, 22.977], [10.441, 9.642, 22.778], [8.719, 8.488, 21.148], [1.688, 9.597, 24.733], [3.436, 9.407, 17.381], [3.433, 4.392, 22.784], [3.395, 4.444, 20.703], [10.434, 1.866, 22.976], [6.984, 4.472, 20.641], [1.566, 8.377, 21.008], [3.434, 7.112, 22.98], [8.682, 4.351, 24.738], [8.662, 5.782, 20.983], [6.938, 7.11, 22.971], [10.448, 9.855, 20.63], [0.247, 9.756, 17.123], [10.263, 8.48, 19.007], [1.688, 1.539, 24.786], [3.436, 0.393, 24.361], [2.744, 5.185, 15.929], [8.68, 6.795, 24.797], [1.957, 0.181, 16.502], [0.623, 4.78, 15.586], [8.714, 3.313, 21.133], [3.44, 9.637, 22.779], [6.934, 5.644, 24.366], [8.682, 2.981, 23.265], [5.198, 3.206, 21.136], [6.858, 3.046, 19.22], [1.777, 5.669, 20.498], [0.214, 0.548, 18.772], [6.933, 0.395, 24.365], [8.683, 8.23, 23.262], [7.176, 8.467, 19.075], [1.681, 4.347, 24.738], [8.688, 9.604, 24.73], [5.021, 5.578, 20.285], [5.123, 1.878, 19.323], [1.683, 8.228, 23.262], [3.382, 8.173, 19.2], [5.256, 8.452, 21.066], [7.303, 9.153, 14.782], [5.182, 1.544, 24.792], [5.183, 2.983, 23.264], [5.187, 8.229, 23.263], [1.678, 6.789, 24.792], [6.934, 9.64, 22.781], [10.429, 5.643, 24.368], [6.907, 9.873, 20.601], [1.597, 3.246, 21.206], [1.684, 2.981, 23.262], [3.431, 5.642, 24.369], [2.543, 3.176, 15.498], [8.682, 1.543, 24.792], [6.935, 4.388, 22.783], [8.656, 7.152, 19.559], [3.534, 0.304, 18.866], [10.133, 8.848, 15.372], [10.264, 4.422, 17.378], [6.59, 3.972, 17.26], [3.378, 3.056, 19.241], [2.257, 5.695, 17.753], [0.534, 2.944, 14.348], [0.965, 7.933, 14.115], [0.111, 3.239, 19.047], [1.742, 0.375, 20.906], [5.172, 2.423, 17.255], [8.71, 10.438, 17.076], [5.145, 6.544, 11.508], [1.695, 1.873, 19.466], [5.396, 7.2, 19.094], [8.565, 3.24, 17.174], [7.199, 5.739, 18.806], [6.591, 0.474, 18.767], [3.749, 6.789, 12.939], [2.593, 6.956, 14.831], [1.358, 1.36, 13.375], [3.901, 1.67, 15.692], [10.201, 5.916, 18.878], [8.621, 1.574, 18.592], [4.197, 5.056, 14.037], [4.911, 8.769, 13.61], [6.251, 6.676, 14.463], [5.138, 0.478, 20.86], [7.224, 2.368, 13.689], [9.024, 10.219, 14.049], [6.707, 9.705, 16.987]]}, "structure_after_r2SCAN": {"cell_angstrom": [10.5, 10.5, 30.0], "elements": "Si O O O O Si Si O O O Si O Si O O Si Si O Si Si O O O O O O O Si O O Si O O O O O O O Si O Si Si O O Si O Si O O O O Si O O O O Si O O O Si O O Si O O Si O O Si Si Si O Hf Hf O O O O O O O O Hf O Hf O O O O O Hf O Hf O Hf O O O O O Hf Hf O O Hf Hf O O O O O Hf Hf O O O O Hf Hf O O O O Hf Hf O O O O Hf Hf O O Hf Hf O Hf Hf O O O Hf O O In In O O In In O O O O O In In O O O In O O In O In O O O O In In In", "tags": "000001011011011100101010101100101100001101100101011011011110000110100100221222121111112221212121122121112212111222111122122112111222222112212211111111111111111111111111111111", "positions_angstrom": [[2.89, 8.423, 5.778], [7.888, 6.806, 6.126], [8.286, 2.009, 7.105], [9.665, 8.575, 5.63], [4.387, 8.602, 5.203], [9.459, 3.387, 11.664], [6.776, 9.222, 8.66], [4.149, 3.502, 9.822], [6.295, 3.621, 14.706], [8.072, 8.752, 7.796], [1.329, -0.208, 12.285], [10.259, 6.637, 10.39], [1.938, 3.24, 6.845], [7.193, 10.394, 9.688], [9.574, 4.176, 10.26], [9.067, 5.642, 9.889], [1.843, 8.073, 8.319], [3.144, 2.26, 6.366], [6.247, 7.803, 13.626], [1.388, 6.0, 6.32], [6.068, 1.991, 10.567], [4.971, 0.527, 5.613], [2.754, 9.479, 12.358], [1.742, 9.541, 5.421], [8.0, 3.599, 12.282], [8.966, 5.626, 8.315], [7.652, 5.99, 10.544], [5.281, 4.893, 14.628], [0.643, 9.047, 7.778], [0.4, 2.81, 6.541], [0.409, 1.448, 10.149], [2.182, 4.626, 6.082], [5.146, 10.074, 11.291], [4.655, 4.842, 16.161], [7.006, 9.18, 5.368], [5.868, 2.868, 6.057], [1.496, 6.551, 7.852], [10.315, 5.756, 6.022], [4.294, 9.898, 12.663], [6.296, 7.992, 9.606], [8.16, 8.385, 6.202], [6.48, 0.487, 11.028], [7.362, 0.495, 12.418], [10.125, 0.452, 6.15], [8.85, 5.644, 6.691], [1.662, 2.464, 10.548], [0.329, 9.528, 6.24], [2.037, 7.843, 9.9], [4.987, 1.571, 8.117], [9.697, 1.837, 11.156], [1.609, 6.845, 12.253], [9.874, 1.693, 7.122], [0.981, 0.036, 10.709], [4.6, 0.697, 13.538], [2.157, 7.042, 5.343], [7.056, 7.812, 12.23], [6.452, 7.017, 10.882], [2.16, 5.159, 10.461], [0.144, 9.309, 12.878], [5.635, 9.435, 7.533], [4.702, 1.822, 6.524], [6.578, 3.609, 8.419], [3.113, 8.473, 7.395], [1.341, 6.564, 10.671], [10.611, 3.859, 12.682], [1.97, 3.516, 8.43], [2.529, 3.671, 9.894], [10.328, 1.296, 8.607], [8.047, 4.34, 6.227], [5.452, 2.699, 9.242], [7.188, 3.207, 6.949], [5.518, 9.542, 5.92], [2.925, 1.102, 22.555], [9.924, -0.368, 23.948], [1.087, 6.492, 18.814], [6.42, 1.102, 22.56], [4.669, 3.589, 24.325], [4.675, 6.03, 24.376], [4.183, 9.808, 15.877], [4.676, 8.839, 24.321], [8.167, -0.272, 20.08], [4.66, 7.63, 16.926], [1.088, 7.521, 16.998], [2.979, 9.042, 20.291], [9.209, 1.367, 14.365], [9.898, 3.758, 20.29], [9.921, 3.63, 22.368], [9.919, 6.353, 22.563], [9.929, 8.881, 22.364], [8.185, 7.745, 20.749], [1.177, 8.836, 24.319], [2.868, 8.747, 16.95], [2.922, 3.63, 22.369], [2.895, 3.772, 20.261], [9.922, 1.104, 22.562], [6.495, 3.764, 20.27], [1.04, 7.634, 20.618], [2.922, 6.351, 22.565], [8.17, 3.589, 24.323], [8.177, 5.046, 20.572], [6.426, 6.349, 22.556], [9.928, 9.156, 20.262], [-0.347, 9.009, 16.845], [9.716, 7.796, 18.651], [1.176, 0.778, 24.371], [2.925, -0.368, 23.946], [2.472, 4.83, 15.806], [8.168, 6.034, 24.383], [1.303, -0.639, 16.08], [0.412, 4.382, 15.529], [8.221, 2.566, 20.728], [2.928, 8.876, 22.364], [6.423, 4.883, 23.952], [8.171, 2.219, 22.85], [4.683, 2.489, 20.709], [6.427, 2.329, 18.864], [1.23, 4.946, 20.192], [-0.268, -0.165, 18.445], [6.421, -0.366, 23.95], [8.172, 7.469, 22.848], [6.684, 7.743, 18.65], [1.17, 3.586, 24.324], [8.176, 8.842, 24.316], [4.559, 4.879, 19.895], [4.63, 1.205, 18.93], [1.172, 7.467, 22.847], [2.874, 7.606, 18.818], [4.76, 7.728, 20.65], [6.953, 8.857, 14.607], [4.67, 0.782, 24.378], [4.671, 2.221, 22.85], [4.675, 7.467, 22.849], [1.166, 6.028, 24.377], [6.423, 8.879, 22.367], [9.918, 4.882, 23.953], [6.399, 9.124, 20.2], [1.099, 2.499, 20.773], [1.173, 2.22, 22.848], [2.919, 4.881, 23.955], [2.38, 2.811, 15.33], [8.17, 0.782, 24.377], [6.423, 3.627, 22.368], [8.163, 6.438, 19.156], [2.994, -0.307, 18.447], [9.588, 8.204, 15.018], [9.697, 3.747, 16.979], [6.146, 3.423, 16.967], [2.882, 2.378, 18.812], [2.284, 5.162, 17.712], [0.584, 2.552, 14.15], [0.795, 7.652, 14.057], [-0.445, 2.503, 18.621], [1.24, -0.347, 20.54], [4.816, 1.828, 16.899], [8.226, 9.899, 16.73], [5.06, 6.364, 11.32], [1.219, 1.154, 19.058], [4.838, 6.496, 18.642], [8.047, 2.586, 16.716], [6.724, 5.029, 18.409], [6.078, -0.225, 18.414], [3.593, 6.511, 12.738], [2.44, 6.665, 14.773], [1.58, 1.031, 13.252], [3.627, 1.195, 15.28], [9.769, 5.227, 18.488], [8.159, 0.956, 18.271], [3.953, 4.73, 13.731], [4.723, 8.383, 13.321], [6.027, 6.316, 14.272], [4.634, -0.223, 20.467], [7.46, 2.265, 13.644], [8.775, 9.866, 13.905], [6.166, 9.132, 16.637]]}, "run_times": ["melt and quench of 2 cells with the learned potential PET-MAD, 64 runs (174 atoms): 3,226 to 5,689 s each on 4 vCPUs (AMD EPYC, Intel Xeon).", "r²SCAN relaxation, 127 runs (174 atoms): 132 to 1,174 s each on 16 vCPUs (AMD EPYC, Intel Xeon).", "HSE06 single point, 4 runs (174 atoms): 539 to 1,012 s each on 16 vCPUs (AMD EPYC, Intel Xeon)."]}